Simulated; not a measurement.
{"formula": "FeGa3", "space_group": "P4_2/mnm", "property": "the gap and the moments in a hybrid functional", "method": {"name": "a hybrid functional, starting from the crystal as relaxed in r²SCAN", "program": "dft", "settings": {"hybrid": "r2SCANh"}, "run_in": "r²SCANh", "as_run": ["The DFT code calculated the crystal as relaxed in r²SCAN, with no atom moved, in r²SCANh, which has 10% exact exchange at every range, with the rest of exchange and correlation from r²SCAN."], "in_general": "Bands and any moments are made self-consistent in the hybrid from the ground state's magnetic order, with atoms held and without spin–orbit coupling. The less a crystal screens, the more exact exchange it needs. In our tests against 125 nonmagnetic solids' measured gaps, HSE06 was mostly nearer where PBE0 gave under 5 eV, which averaged 0.5 too wide. PBE0 was nearer above. Beyond 6.5 eV both fell short. The DFT code gives the levels and the moments, and our own scripts find the band edges among them."}, "notes": ["The DFT code calculated the crystal as relaxed in r²SCAN, with no atom moved, in r²SCANh, which has 10% exact exchange at every range, with the rest of exchange and correlation from r²SCAN."], "structure": {"cell": {"a": 6.185, "c": 6.495}, "sites": [["Fe", "4f", 0.157, 0.157, 0], ["Ga", "4c", 0, 0.5, 0], ["Ga", "8j", 0.3447, 0.3447, 0.2637]], "relaxed_in": "r²SCAN", "starting_structure": "a measured one from the Crystallography Open Database"}, "values": {"band_gap_by_r²SCANh_in_eV": 1.07}, "notes_on_the_results": {"notes": ["Band gap (r²SCANh): 1.07 eV, indirect, from A to a point near k = (0, 0, 0.39). The least direct gap is 1.52 eV, at a point near k = (0.33, 0.33, 0.33). r²SCAN's own gap is 0.61 eV, and its least direct gap is 0.89 eV. Here k is in the reciprocal axes of the conventional cell."]}, "run_times": {"this_calculation": ["r²SCANh single point (16 atoms, 54 k-points): 58 s on 16 vCPUs (AMD EPYC).", "r²SCANh single point with band energies (16 atoms, 54 k-points, bands at 6 k-points): 1.7 min on 16 vCPUs (AMD EPYC).", "Together these used 42 vCPU-minutes."]}}